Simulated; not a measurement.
{"formula": "La3AlO", "space_group": "Pm-3m", "property": "plasma frequency and Fermi velocity", "method": {"name": "r²SCAN+rVV10", "program": "The DFT code and BoltzTraP2 26.3.1", "known_error": "In our tests on 28 metals, its plasma frequencies missed the measured ones by 13% in the median and were mostly too high, most of all in the magnets Fe and FeSn, at 1.7 and 2.6 times the measured."}, "notes": ["BoltzTraP2 interpolated the bands from 84 irreducible k-points. The sums over the Fermi surface are at 300 K, without spin–orbit coupling. The plasma frequency is Drude's, unscreened. All electrons are taken to have one mean free path λ, which isn't calculated. Correlations that make electrons heavier are left out."], "structure": {"cell": {"a": 5.018}, "sites": [["La", "3c", 0, 0.5, 0.5], ["Al", "1a", 0, 0, 0], ["O", "1b", 0.5, 0.5, 0.5]], "relaxed_in": "r²SCAN+rVV10", "starting_structure": "a calculated one from the Materials Project"}, "values": {"plasma_frequency_eV": 3.85, "rms_fermi_velocity_1e5_m_per_s": 5.52, "resistivity_times_mean_free_path_1e-16_ohm_m2": 18.4}, "ground_state": {"method": "r²SCAN+rVV10", "program": "dft", "energy_above_hull_meV_per_atom": 0, "magnetic_order": "none"}, "run_times": {"this_property": ["r²SCAN+rVV10 single point with band energies, 2 runs (5 atoms, 500 k-points): 9 s (bands at 35 k-points) and 11 s (bands at 84 k-points) on 4 vCPUs (AMD EPYC).", "r²SCAN+rVV10 single point with band energies (5 atoms, 500 k-points, bands at 320 k-points): 7 s on 16 vCPUs (AMD EPYC).", "BoltzTraP2, band interpolation and Boltzmann transport, 2 runs (5 atoms): 4 s (6 bands, 35 irreducible k-points) and 4 s (7 bands, 84 irreducible k-points) on 4 vCPUs (AMD EPYC).", "Together these used 3.7 vCPU-minutes."]}}